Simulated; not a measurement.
{"material": "amorphous SiO₂/largely crystalline HfO₂ with an oxide layer of 75% Gd and 25% V", "family": "dipole layers between amorphous silica and largely crystalline hafnia", "design": {"dopant": "V", "codopant": "Gd", "share": 75}, "added_cations_1e14_per_cm2": {"Gd": 5.44, "V": 1.81}, "method": "Learned potentials made this structure. NEP89 quenched the two films, and PET-MAD relaxed them, and then, with every mass set to 25 u, melted the middle of the stack at 5000 K, held it at 3200 K for 4.5 ps, cooled it to 1400 K in 9 ps and then to 100 K, and relaxed it. r²SCAN in VASP at 420 eV (PAW, Γ point, dipole correction) then relaxed it for up to 12 steps, towards 0.12 eV/Å. Atoms tagged 0 stayed where the potentials put them, and those tagged 2 moved as one body. A threshold shift is the vacuum step of a blank, which is the same stack with a layer of HfO₂, less this stack's. The learned potential is poor for open 4f shells, so it melted Y in place of Gd, and only the DFT relaxation tells the two apart. There Gd is trivalent, with its 4f electrons held in the core, so their levels are left out of the gap. Our DFT code has no PAW file of Eu, Gd or Yb with 4f in the core, so VASP calculated these cells. The undoped ones are our DFT code's.", "check_against_measurements": "This method missed its check: for six elements, differences between mean shifts were 0.32 V off, where 0.25 was allowed and predicting no change gives 0.44. That supports a large change's direction, and not its size. The other quantities are unchecked. Measured with Gd alone, in other stacks: about −0.35 V from a cap of unknown dose, though +0.11 V without the gate's silicon overlayer (Caraveo-Frescas et al., Applied Physics Letters, 2012). No measured shift was compared for V.", "limits": "There is no silicon channel, gate metal or fixed charge, and the layer was put at the interface by hand. The potentials have no explicit long-range electrostatics. PET-MAD's energies favour large dipoles more than r²SCAN's do, so it probably exaggerates differences between layers. The slab's free faces can set its gap. The melt's height is fixed by an assumed volume for each oxide, which the added thickness mostly repeats.", "note": "This is one small glass. Its step scatters from glass to glass by 0.6 to 1.2 V, depending on the layer, so only the mean of many is a prediction. A state's shares are of its weight inside VASP's PAW spheres, and another division would give other shares.", "zero_of_the_shifts": "The blank only adds HfO₂ to HfO₂, which should shift nothing, yet its vacuum step lies 0.26 ± 0.05 V from that of the stack with no layer, for an unknown cause. So the zero of these shifts is unsure by about that much, and those from the blank were mostly more negative than the measured ones.", "threshold_shift_of_all_cells_V": {"mean": -0.349, "standard_error": 0.066, "cells": 128, "mean_from_the_stack_with_no_layer": -0.084}, "r2SCAN": {"vacuum_step_hafnia_less_silica_eV": -0.73, "slab_gap_eV": 2.663, "highest_filled_state_shares": {"O": 0.93, "Si": 0.0, "Hf": 0.06, "Gd": 0.01, "V": 0.0}, "lowest_empty_state_shares": {"O": 0.17, "Si": 0.0, "Hf": 0.04, "Gd": 0.03, "V": 0.76}, "threshold_shift_V": -0.004, "largest_force_left_eV_per_angstrom": 0.812, "dopants": {"Gd": {"effective_coordination_number": 5.2, "oxygen_bond_angstrom": 2.273, "share_of_its_oxygens_on_Si": 0.44, "share_of_its_oxygens_on_Hf": 0.48}, "V": {"effective_coordination_number": 3.97, "oxygen_bond_angstrom": 1.719, "share_of_its_oxygens_on_Si": 0.0, "share_of_its_oxygens_on_Hf": 0.75}}, "Si_O_Si_bridges": 43, "oxygens_on_one_Si": 9, "O_O_bonds": 0}, "structure_from_the_learned_potentials": {"cell_angstrom": [10.5, 10.5, 30.0], "elements": "O O Si O O O O O O O Si O O O Si Si O O Si Si O O Si Si O O Si O Si Si O Si Si Si Si Si O Si Si O Si O Si O O O O O Si O O O O O O Si O O O O O O O Si O O Si O O O O O O Hf Hf Hf O O O Hf O O O O O Hf O O O Hf Hf Hf O O O Hf O O O O O Hf O O O O O O O Hf O O O O Hf O Hf O O Hf Hf O O O Hf O O O O O Hf O Hf Hf Hf Hf O Hf O O O Hf O Hf Gd O V O O O O Gd O Gd O Gd Gd O O O Gd O O V O O", "tags": "1010001011010010111101101000001110001111111110101111000010000010000101112211222121112211111212222121121221212212111112122111222222211112111222211111111111111111111111", "positions_angstrom": [[8.615, 8.925, 10.298], [10.096, 2.97, 6.37], [1.485, 9.564, 11.542], [10.276, 7.886, 8.493], [8.275, 9.634, 7.849], [0.673, 5.413, 7.611], [8.356, 4.833, 10.664], [6.567, 9.819, 5.704], [1.164, 6.335, 10.057], [8.302, 8.493, 18.056], [7.968, 6.648, 6.719], [4.395, 4.27, 13.44], [10.433, 0.871, 7.914], [6.603, 4.826, 8.711], [6.712, 7.471, 12.184], [10.237, 1.318, 6.359], [4.057, 1.171, 13.706], [9.696, 2.16, 13.56], [8.58, 1.694, 12.495], [1.532, 5.139, 11.099], [8.426, 7.992, 5.863], [3.485, 1.981, 11.329], [5.015, 5.245, 12.406], [3.906, 7.888, 8.269], [4.088, 6.42, 11.756], [9.047, 0.356, 5.735], [1.273, 0.52, 8.745], [5.052, 3.951, 6.889], [8.095, 9.594, 6.237], [8.754, 8.41, 8.801], [5.776, 4.48, 11.193], [4.124, 7.995, 11.358], [3.087, 2.705, 9.961], [2.573, 0.771, 6.205], [4.541, 2.48, 7.34], [5.128, 10.182, 6.37], [2.736, 8.596, 11.955], [7.451, 5.606, 14.649], [9.066, 9.109, 11.837], [8.113, 8.075, 12.656], [6.868, 5.229, 10.251], [7.949, 2.459, 17.081], [2.868, 1.649, 12.783], [2.703, 4.248, 10.339], [1.612, 5.659, 12.614], [2.347, 10.496, 7.641], [7.113, 2.033, 12.944], [4.578, 6.407, 8.12], [9.418, 3.658, 10.376], [0.247, 4.086, 11.212], [6.735, 6.8, 10.703], [8.927, 2.252, 10.974], [7.896, 7.128, 8.288], [5.435, 1.147, 7.052], [3.135, 2.264, 6.544], [9.962, 4.317, 7.332], [8.819, 0.071, 12.391], [4.354, 2.448, 8.946], [2.32, 7.533, 8.03], [6.473, 6.124, 6.361], [8.878, 5.3, 6.608], [1.109, 0.936, 5.524], [4.142, 8.373, 9.796], [0.96, 6.769, 8.505], [9.624, 3.639, 8.779], [4.681, 8.892, 7.255], [5.628, 5.337, 7.512], [1.776, 1.956, 9.34], [3.78, 10.468, 5.446], [0.147, 8.775, 12.009], [1.249, 7.396, 17.215], [1.266, 9.965, 9.983], [5.708, 5.605, 22.544], [6.963, 2.103, 24.125], [6.729, 1.896, 20.494], [6.362, 3.716, 17.494], [8.431, 5.607, 22.73], [5.709, 2.104, 22.543], [5.671, 0.354, 24.5], [1.002, 5.276, 17.174], [5.669, 7.36, 24.499], [9.777, 4.057, 20.938], [10.354, 5.469, 18.869], [6.569, 4.483, 15.451], [0.416, 3.856, 24.491], [9.547, 7.355, 23.018], [3.015, 9.118, 19.342], [6.983, 6.844, 19.914], [4.458, 0.525, 20.888], [8.633, 9.009, 19.965], [10.458, 2.086, 20.374], [6.965, 9.102, 24.125], [9.715, 0.115, 20.957], [3.183, 2.106, 22.739], [5.711, 9.1, 22.542], [9.546, 3.855, 23.017], [0.417, 0.355, 24.492], [0.74, 5.808, 15.272], [8.433, 9.104, 22.731], [10.322, 3.507, 16.075], [2.45, 3.96, 16.639], [4.295, 7.358, 23.029], [4.511, 7.294, 20.905], [8.112, 7.353, 24.548], [2.858, 3.855, 24.551], [4.297, 3.842, 20.939], [5.67, 3.858, 24.5], [5.729, 2.426, 18.949], [8.11, 3.855, 24.544], [1.708, 9.104, 24.125], [7.856, 5.079, 18.035], [0.416, 7.355, 24.492], [0.792, 9.116, 14.954], [5.139, 8.292, 18.342], [5.421, 5.497, 20.341], [5.259, 5.304, 18.314], [3.251, 2.159, 20.284], [0.459, 5.599, 22.535], [9.341, 7.294, 20.843], [1.709, 5.603, 24.124], [6.964, 5.605, 24.125], [8.488, 2.009, 19.849], [1.698, 3.463, 20.416], [1.71, 0.839, 20.536], [9.546, 0.356, 23.019], [3.181, 9.108, 22.739], [2.857, 0.356, 24.554], [3.181, 5.607, 22.738], [0.456, 2.103, 22.537], [8.112, 0.354, 24.546], [4.297, 0.356, 23.03], [6.999, 4.184, 20.576], [8.488, 5.424, 19.92], [1.328, 9.284, 20.498], [5.027, 9.123, 20.156], [4.297, 3.858, 23.028], [1.646, 7.331, 20.773], [3.195, 7.456, 18.006], [0.113, 2.312, 18.371], [0.458, 9.1, 22.537], [8.429, 2.104, 22.731], [1.71, 2.105, 24.123], [2.855, 7.355, 24.552], [1.16, 5.465, 20.424], [2.021, 7.372, 14.635], [9.872, 0.637, 16.33], [3.174, 2.434, 16.754], [4.894, 2.616, 16.353], [6.272, 6.196, 13.214], [1.825, 2.625, 13.51], [7.593, 6.943, 15.502], [0.181, 4.237, 13.78], [6.881, 10.133, 20.162], [0.688, 0.786, 14.522], [2.458, 5.695, 18.73], [5.555, 2.621, 14.204], [6.739, 7.031, 17.522], [3.148, 1.92, 18.359], [3.619, 7.308, 16.107], [8.646, 5.038, 13.796], [10.169, 8.901, 16.899], [0.028, 9.271, 19.025], [5.471, 8.529, 12.124], [9.626, 2.237, 16.985], [1.74, 0.371, 12.467], [2.297, 1.273, 15.957]]}, "structure_after_r2SCAN": {"cell_angstrom": [10.5, 10.5, 30.0], "elements": "O O Si O O O O O O O Si O O O Si Si O O Si Si O O Si Si O O Si O Si Si O Si Si Si Si Si O Si Si O Si O Si O O O O O Si O O O O O O Si O O O O O O O Si O O Si O O O O O O Hf Hf Hf O O O Hf O O O O O Hf O O O Hf Hf Hf O O O Hf O O O O O Hf O O O O O O O Hf O O O O Hf O Hf O O Hf Hf O O O Hf O O O O O Hf O Hf Hf Hf Hf O Hf O O O Hf O Hf Gd O V O O O O Gd O Gd O Gd Gd O O O Gd O O V O O", "tags": "1010001011010010111101101000001110001111111110101111000010000010000101112211222121112211111212222121121221212212111112122111222222211112111222211111111111111111111111", "positions_angstrom": [[8.562, 8.896, 10.302], [10.096, 2.97, 6.37], [1.431, 9.475, 11.501], [10.276, 7.886, 8.493], [8.275, 9.634, 7.849], [0.673, 5.413, 7.611], [8.337, 4.805, 10.68], [6.567, 9.819, 5.704], [1.148, 6.288, 10.048], [7.567, 8.353, 17.882], [7.968, 6.648, 6.719], [4.327, 4.154, 13.344], [10.433, 0.871, 7.914], [6.603, 4.826, 8.711], [6.644, 7.45, 12.18], [10.237, 1.318, 6.359], [3.953, 1.145, 13.708], [9.402, 2.118, 13.524], [8.4, 1.598, 12.39], [1.48, 5.088, 11.108], [8.426, 7.992, 5.863], [3.398, 1.879, 11.32], [4.943, 5.192, 12.373], [3.906, 7.888, 8.269], [4.041, 6.37, 11.688], [9.047, 0.356, 5.735], [1.273, 0.52, 8.745], [5.052, 3.951, 6.889], [8.095, 9.594, 6.237], [8.754, 8.41, 8.801], [5.748, 4.465, 11.169], [4.092, 7.952, 11.331], [3.08, 2.673, 9.973], [2.573, 0.771, 6.205], [4.541, 2.48, 7.34], [5.128, 10.182, 6.37], [2.677, 8.504, 11.883], [7.255, 5.554, 14.644], [9.04, 9.03, 11.837], [8.052, 8.041, 12.671], [6.855, 5.216, 10.258], [7.273, 2.293, 16.59], [2.745, 1.566, 12.778], [2.679, 4.207, 10.382], [1.496, 5.624, 12.622], [2.347, 10.496, 7.641], [6.889, 1.778, 12.732], [4.578, 6.407, 8.12], [9.37, 3.606, 10.362], [0.202, 4.023, 11.193], [6.724, 6.79, 10.7], [8.843, 2.193, 10.908], [7.896, 7.128, 8.288], [5.435, 1.147, 7.052], [3.135, 2.264, 6.544], [9.962, 4.317, 7.332], [8.884, 0.017, 12.367], [4.354, 2.448, 8.946], [2.32, 7.533, 8.03], [6.473, 6.124, 6.361], [8.878, 5.3, 6.608], [1.109, 0.936, 5.524], [4.161, 8.38, 9.783], [0.96, 6.769, 8.505], [9.624, 3.639, 8.779], [4.681, 8.892, 7.255], [5.628, 5.337, 7.512], [1.77, 1.96, 9.312], [3.78, 10.468, 5.446], [0.11, 8.639, 11.936], [0.732, 7.254, 17.161], [1.23, 9.943, 9.961], [5.05, 5.397, 22.329], [6.305, 1.895, 23.91], [6.111, 1.634, 20.315], [5.819, 3.534, 17.478], [7.774, 5.399, 22.515], [5.051, 1.895, 22.328], [5.013, 0.146, 24.285], [0.463, 5.155, 17.04], [5.012, 7.152, 24.284], [9.114, 3.837, 20.738], [9.76, 5.286, 18.701], [6.198, 4.652, 15.476], [-0.242, 3.647, 24.276], [8.89, 7.147, 22.803], [2.395, 8.952, 19.208], [6.356, 6.63, 19.738], [3.799, 0.354, 20.694], [7.979, 8.819, 19.752], [9.796, 1.876, 20.174], [6.308, 8.894, 23.91], [9.069, -0.082, 20.753], [2.526, 1.898, 22.524], [5.054, 8.892, 22.327], [8.888, 3.647, 22.802], [-0.241, 0.146, 24.277], [0.22, 5.803, 15.17], [7.775, 8.896, 22.516], [9.782, 3.425, 15.99], [1.839, 3.863, 16.247], [3.638, 7.15, 22.814], [3.849, 7.085, 20.695], [7.455, 7.145, 24.333], [2.2, 3.647, 24.336], [3.658, 3.64, 20.733], [5.012, 3.649, 24.285], [5.153, 2.148, 18.752], [7.453, 3.647, 24.329], [1.05, 8.896, 23.91], [7.302, 4.907, 17.892], [-0.242, 7.147, 24.277], [0.242, 8.906, 14.77], [4.551, 8.13, 18.244], [4.799, 5.302, 20.17], [4.665, 5.1, 18.157], [2.591, 1.974, 20.073], [-0.199, 5.391, 22.32], [8.702, 7.114, 20.65], [1.052, 5.395, 23.909], [6.307, 5.397, 23.91], [7.843, 1.805, 19.6], [1.029, 3.244, 20.258], [1.05, 0.649, 20.253], [8.889, 0.148, 22.804], [2.523, 8.9, 22.524], [2.199, 0.148, 24.339], [2.524, 5.399, 22.523], [-0.202, 1.895, 22.322], [7.455, 0.146, 24.332], [3.639, 0.148, 22.816], [6.362, 3.989, 20.324], [7.886, 5.256, 19.782], [0.651, 9.094, 20.254], [4.38, 8.956, 20.017], [3.64, 3.649, 22.813], [1.005, 7.143, 20.517], [2.611, 7.267, 17.961], [-0.581, 2.076, 18.167], [-0.2, 8.892, 22.322], [7.771, 1.896, 22.516], [1.052, 1.896, 23.908], [2.198, 7.147, 24.338], [0.558, 5.261, 20.244], [1.66, 7.25, 14.502], [9.317, 0.508, 16.06], [2.688, 2.4, 16.491], [4.42, 2.665, 16.198], [6.145, 6.202, 13.199], [1.628, 2.531, 13.394], [7.523, 6.903, 15.479], [-0.022, 4.117, 13.753], [6.241, 9.968, 20.012], [0.333, 0.578, 14.373], [1.878, 5.435, 18.58], [5.514, 2.522, 14.208], [6.074, 6.823, 17.306], [2.521, 2.052, 18.14], [3.151, 7.144, 16.079], [8.335, 4.848, 13.759], [9.472, 8.523, 16.602], [-0.668, 9.04, 18.802], [5.413, 8.512, 12.119], [8.997, 2.077, 16.734], [1.686, 0.233, 12.471], [1.968, 1.072, 15.756]]}, "run_times": ["melt and quench of 2 cells with the learned potential PET-MAD, 64 runs (166 atoms): 2,123 to 7,068 s each on 4 vCPUs (AMD EPYC, Intel Xeon).", "r²SCAN relaxation in VASP, 128 runs (166 atoms): 1,186 to 7,533 s each on 16 vCPUs (AMD EPYC, Intel Xeon).", "HSE06 single point in VASP, 4 runs (166 atoms): 1,596 to 2,105 s each on 16 vCPUs (AMD EPYC)."]}